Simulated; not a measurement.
{"formula": "C3H9In", "space_group": "R-3", "property": "orbital make-up of the electronic states", "method": {"name": "r²SCAN+rVV10, with Löwdin's projections of the states", "program": "our DFT code", "known_error": "In our tests on 61 crystals, our DFT code and VASP agreed within 0.05 eV on a centre and 1 point on a share nine times in ten, but another choice of orbitals often changes a share by 10 to 60% of itself, and typically moves a centre by 0.1 eV, or by 0.3 for an early metal's d and 0.7 for a metal's p."}, "notes": ["Our DFT code projects the states on free atoms' orbitals, made orthogonal by Löwdin's method, and our own script averages over energy, so counts and shares are approximate.", "A shell's centre is the mean energy of the middle 80% of its filled states, over all its element's atoms, and its marks are the means around their 10% and 90% points. Its count includes its share of the bonds, so a formally empty shell has one too.", "Energies are from the valence-band top, and states are counted down to −12 eV, or −17 for In 5s, In 5p and C 2p. A shell may have gaps between its marks, so its centre is a mean and needn't be a level. Weight in a distant band can pull a mark far out, and the centre too.", "The shares of the highest filled and the lowest empty state are means over any states that are degenerate with them. Those within 0.3 eV can differ, since a flatter band nearby can outweigh that state.", "These states are calculated without spin–orbit coupling, which would split In 5p.", "The remaining notes are on the crystal's structure and ground state.", "In a crystal of molecules, the gap in r²SCAN+rVV10 was typically 35 to 45% narrower than by G₀W₀ in our tests."], "caution": "Some of these results are doubtful; see the notes after them.", "values": {"filled_shells": {"In 5s": {"electrons_per_atom": 0.9, "centre_eV": -3.74, "lower_mark_eV": -8.9, "upper_mark_eV": -2.7}, "In 5p": {"electrons_per_atom": 1.2, "centre_eV": null, "lower_mark_eV": null, "upper_mark_eV": -0.1}, "C 2p": {"electrons_per_atom": 3.7, "centre_eV": -3.23, "lower_mark_eV": -4.7, "upper_mark_eV": -0.2}, "H 1s": {"electrons_per_atom": 0.8, "centre_eV": -5.62, "lower_mark_eV": -11.3, "upper_mark_eV": -3.3}}, "shares_within_0.3_eV_of_the_valence_band_top_percent": {"C 2p": 71, "In 5p": 18, "H 1s": 6, "In 5s": 1, "the rest": 5}, "shares_within_0.3_eV_of_the_conduction_band_bottom_percent": {"H 1s": 25, "In 5s": 14, "In 5p": 12, "C 2p": 5, "the rest": 45}, "shares_of_the_highest_filled_state_percent": {"C 2p": 72, "In 5p": 17, "H 1s": 5, "In 5s": 1, "the rest": 5}, "shares_of_the_lowest_empty_state_percent": {"H 1s": 33, "In 5s": 12, "C 2p": 3, "the rest": 51}}, "structure": {"cell": {"a": 21.79, "c": 6.295}, "sites": [["In", "18f", 0.0279, 0.2231, 0.1689], ["C", "18f", 0.008, 0.4149, 0.6716], ["C", "18f", 0.0598, 0.2134, 0.4881], ["C", "18f", 0.0604, 0.8651, 0.9996], ["H", "18f", -0.0007, 0.55, 0.4355], ["H", "18f", 0.0082, 0.3724, 0.5801], ["H", "18f", 0.0177, 0.2019, 0.6024], ["H", "18f", 0.0344, 0.607, 0.2102], ["H", "18f", 0.0418, 0.8959, 0.0871], ["H", "18f", 0.0706, 0.5109, 0.2014], ["H", "18f", 0.0721, 0.1707, 0.4944], ["H", "18f", 0.0818, 0.8415, 0.1089], ["H", "18f", 0.099, 0.8973, 0.8786]], "relaxed_in": "r²SCAN+rVV10", "starting_structure": "a measured one from the Crystallography Open Database"}, "ground_state": {"method": "r²SCAN+rVV10", "program": "our DFT code", "energy_above_hull_meV_per_atom": 160, "magnetic_order": "none"}, "notes_on_the_results": {"notes": ["Part of In 5p lies far down, among the s bands, which pull its lower mark down to −11.5 eV, and can pull its centre too, which comes out at −2.60 eV, so neither is given as a value.", "The rest of the states lies in shells that aren't named, such as most elements' outer s, or in no orbital, as between the atoms. At the conduction-band bottom it is so large that the named shells are a poor description.", "The remaining notes are on the crystal's structure and ground state.", "Its volume ends 6% smaller than in the measured structure from which it began. The calculation leaves out thermal and zero-point expansion."]}, "run_times": {"this_property": ["Our DFT code, r²SCAN+rVV10 single point with density of states (78 atoms, 5×5×5 k-mesh, 10×10×10 k-mesh for the density of states): 6.5 min on 16 vCPUs (Intel Xeon)."]}}